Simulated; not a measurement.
{"material": "amorphous SiO₂/largely crystalline HfO₂ with an oxide layer of 50% Ba and 50% Dy", "family": "dipole layers between amorphous silica and largely crystalline hafnia", "design": {"dopant": "Dy", "codopant": "Ba", "share": 50}, "added_cations_1e14_per_cm2": {"Ba": 3.63, "Dy": 3.63}, "method": "Learned potentials made this structure. NEP89 quenched the two films, and PET-MAD relaxed them, and then, with every mass set to 25 u, melted the middle of the stack at 5000 K, held it at 3200 K for 4.5 ps, cooled it to 1400 K in 9 ps and then to 100 K, and relaxed it. r²SCAN in our DFT code at 500 eV (PAW, Γ point, dipole correction) then relaxed it for up to 12 steps, towards 0.12 eV/Å. Atoms tagged 0 stayed where the potentials put them, and those tagged 2 moved as one body. The undoped stacks' and crystalline oxides' values were calculated beforehand in our DFT code, with the same PAW files. A threshold shift is the vacuum step of a blank, which is the same stack with a layer of HfO₂, less this stack's. The learned potential is poor for open 4f shells, so it melted Y in place of Dy, and only the DFT relaxation tells the two apart. There Dy is trivalent, with its 4f electrons held in the core, so their levels are left out of the gap.", "check_against_measurements": "This method missed its check: for six elements, differences between mean shifts were 0.32 V off, where 0.25 was allowed and predicting no change gives 0.44. That supports a large change's direction, and not its size. The other quantities are unchecked. No measured shift was compared for Ba. Measured with Dy alone, in other stacks: about −0.25 V from a 1 nm cap, of which an unknown share reached the interface (Van Elshocht et al., Journal of Vacuum Science and Technology B 27, 209, 2009).", "limits": "There is no silicon channel, gate metal or fixed charge, and the layer was put at the interface by hand. The potentials have no explicit long-range electrostatics. PET-MAD's energies favour large dipoles more than r²SCAN's do, so it probably exaggerates differences between layers. The slab's free faces can set its gap. The melt's height is fixed by an assumed volume for each oxide, which the added thickness mostly repeats.", "note": "This is one small glass. Its step scatters from glass to glass by 0.6 to 1.2 V, depending on the layer, so only the mean of many is a prediction. A state's shares are as our DFT code divides it among the atoms, and another division would give other shares.", "caution": "Some of these results are doubtful; see the notes after them.", "zero_of_the_shifts": "The blank only adds HfO₂ to HfO₂, which should shift nothing, yet its vacuum step lies 0.26 ± 0.05 V from that of the stack with no layer, for an unknown cause. So the zero of these shifts is unsure by about that much, and those from the blank were mostly more negative than the measured ones.", "threshold_shift_of_all_cells_V": {"mean": -0.98, "standard_error": 0.08, "cells": 128, "mean_from_the_stack_with_no_layer": -0.715}, "r2SCAN": {"vacuum_step_hafnia_less_silica_eV": -1.924, "slab_gap_eV": 3.39, "highest_filled_state_shares": {"Si": 0.04, "O": 0.94, "Hf": 0.0, "Dy": 0.0, "Ba": 0.02}, "lowest_empty_state_shares": {"Si": 0.0, "O": 0.39, "Hf": 0.61, "Dy": 0.0, "Ba": 0.0}, "threshold_shift_V": 0.416, "largest_force_left_eV_per_angstrom": 0.047, "dopants": {"Ba": {"effective_coordination_number": 5.48, "oxygen_bond_angstrom": 2.663, "share_of_its_oxygens_on_Si": 0.62, "share_of_its_oxygens_on_Hf": 0.43}, "Dy": {"effective_coordination_number": 5.15, "oxygen_bond_angstrom": 2.256, "share_of_its_oxygens_on_Si": 0.55, "share_of_its_oxygens_on_Hf": 0.5}}, "Si_O_Si_bridges": 41, "oxygens_on_one_Si": 14, "O_O_bonds": 0}, "structure_from_the_learned_potentials": {"cell_angstrom": [10.5, 10.5, 30.0], "elements": "Si O O O O O O Si O Si O O Si O Si Si O O O O O O O Si O Si Si Si O Si O O Si O Si O O O Si Si O O O O O O Si Si O O O O O O Si Si O O O O O Si Si O O O O Si O Si O Si O Hf Hf O Hf Hf Hf O O Hf Hf O O Hf Hf O Hf O O O O O O O Hf O Hf Hf O O O Hf O O O O O O Hf O O Hf O O O Hf O O O Hf O O O Hf O Hf O O O O O O O Hf Hf O Hf Hf O O O O O Dy O O O Dy Ba O Ba Ba O Dy O Ba O Dy O O", "tags": "000101010101000101100110101010011100000101101001111000110010110010111110122221212221221211212122211112212211221111111222222112211121212112212111111111111111111111", "positions_angstrom": [[4.192, 7.309, 6.509], [10.113, 2.678, 7.185], [5.676, 0.878, 5.387], [9.917, 5.245, 12.194], [7.445, 2.252, 6.892], [3.433, 2.604, 13.936], [2.158, 2.069, 6.663], [5.602, 9.328, 14.109], [2.629, 6.923, 6.281], [10.303, 4.921, 13.772], [1.363, 6.406, 8.609], [4.769, 5.877, 10.11], [7.486, 5.762, 8.843], [6.693, 7.176, 8.73], [5.198, 10.013, 6.206], [8.295, 0.344, 10.003], [8.448, 8.192, 6.642], [7.919, 5.151, 10.289], [6.874, 8.562, 14.773], [10.499, 6.681, 6.242], [5.989, 3.708, 5.519], [4.362, 0.067, 11.659], [0.568, 7.543, 16.549], [3.377, 1.341, 7.459], [10.336, 1.437, 13.286], [1.363, 6.176, 6.981], [10.161, 1.721, 11.726], [5.959, 2.256, 6.269], [5.159, 8.475, 10.47], [1.162, 3.162, 7.345], [6.44, 9.789, 7.227], [9.134, 2.959, 11.408], [2.326, 2.358, 9.95], [9.51, 0.331, 11.08], [8.837, 1.728, 7.489], [5.156, 6.067, 6.149], [8.263, 9.516, 9.045], [6.666, 4.734, 7.889], [5.213, 7.354, 9.347], [0.115, 7.59, 15.003], [4.788, 8.552, 5.602], [1.218, 1.854, 11.07], [4.572, 4.622, 12.642], [4.737, 2.256, 7.369], [6.845, 0.532, 10.673], [1.644, 3.34, 8.9], [6.424, 5.077, 6.295], [5.837, 0.738, 11.901], [5.914, 3.102, 14.596], [7.44, 4.688, 12.816], [9.774, 6.232, 14.635], [8.926, 6.031, 8.159], [8.643, 1.626, 9.097], [3.774, 10.405, 6.875], [4.876, 3.136, 13.374], [8.504, 4.47, 11.669], [4.245, 7.67, 8.106], [7.83, 5.786, 5.794], [3.449, 3.389, 10.603], [1.404, 4.589, 6.658], [9.584, 8.844, 14.859], [8.146, 9.158, 15.628], [8.938, 6.659, 6.649], [8.978, 0.225, 6.877], [9.376, 3.79, 14.431], [2.813, 1.052, 8.956], [2.629, 5.818, 11.684], [4.116, 8.935, 11.614], [2.571, 8.723, 11.541], [3.844, 4.925, 11.125], [4.715, 8.319, 13.076], [8.029, 9.513, 7.435], [5.929, 9.75, 18.868], [9.601, 1.567, 24.187], [4.354, 9.4, 23.086], [0.855, 7.961, 24.61], [6.102, 1.565, 24.187], [0.746, 3.196, 19.092], [9.601, 6.816, 24.186], [4.401, 9.515, 20.997], [2.603, 8.284, 22.793], [7.851, 9.403, 23.089], [2.603, 6.813, 24.183], [4.393, 4.368, 20.984], [0.849, 5.521, 24.552], [0.852, 4.15, 23.084], [9.788, 5.83, 20.485], [7.847, 5.523, 24.559], [4.474, 5.011, 17.256], [0.824, 9.796, 21.011], [7.854, 2.715, 24.613], [1.26, 1.292, 19.412], [6.103, 3.036, 22.798], [6.818, 1.876, 19.279], [7.854, 7.965, 24.613], [4.352, 7.962, 24.612], [7.851, 4.153, 23.087], [1.276, 1.443, 15.625], [7.807, 8.702, 18.982], [5.897, 0.579, 20.444], [7.846, 9.979, 20.849], [2.603, 3.033, 22.792], [4.35, 2.712, 24.611], [4.464, 8.214, 19.32], [7.848, 0.274, 24.562], [9.59, 0.314, 22.602], [5.577, 5.683, 15.857], [4.228, 6.885, 20.802], [0.855, 2.712, 24.611], [2.598, 0.309, 22.601], [2.709, 5.544, 20.488], [7.819, 4.639, 20.773], [1.36, 4.59, 14.02], [2.288, 3.227, 15.602], [7.986, 3.189, 16.815], [8.051, 8.375, 17.034], [9.732, 4.758, 18.783], [0.853, 9.4, 23.085], [9.601, 8.288, 22.798], [6.098, 0.313, 22.601], [0.849, 0.271, 24.554], [4.352, 4.151, 23.084], [2.599, 5.559, 22.6], [0.87, 4.258, 20.965], [0.79, 3.568, 17.063], [6.103, 6.814, 24.186], [6.096, 5.562, 22.6], [5.951, 5.574, 20.465], [2.779, 5.338, 15.972], [3.878, 3.113, 16.773], [4.353, 0.271, 24.557], [6.043, 4.565, 18.654], [6.104, 8.286, 22.798], [4.161, 1.496, 20.287], [9.59, 5.563, 22.6], [7.875, 3.469, 18.787], [9.723, 0.415, 20.415], [9.602, 3.038, 22.798], [2.603, 1.564, 24.184], [2.677, 0.209, 20.437], [4.352, 5.52, 24.556], [1.079, 6.605, 19.813], [9.419, 2.317, 19.707], [9.42, 9.979, 18.747], [2.461, 4.319, 18.91], [3.006, 6.214, 13.822], [2.956, 9.5, 18.852], [6.4, 10.442, 13.185], [3.572, 6.603, 18.295], [1.297, 5.866, 17.612], [1.046, 9.934, 17.329], [8.815, 7.405, 20.058], [5.73, 1.265, 16.671], [2.179, 0.154, 13.479], [6.292, 7.236, 19.315], [9.603, 1.917, 15.39], [5.537, 2.279, 12.157], [0.65, 7.27, 10.612], [8.166, 0.269, 15.786], [7.308, 4.666, 14.985], [4.555, 10.011, 15.085], [1.42, 7.729, 14.064]]}, "structure_after_r2SCAN": {"cell_angstrom": [10.5, 10.5, 30.0], "elements": "Si O O O O O O Si O Si O O Si O Si Si O O O O O O O Si O Si Si Si O Si O O Si O Si O O O Si Si O O O O O O Si Si O O O O O O Si Si O O O O O Si Si O O O O Si O Si O Si O Hf Hf O Hf Hf Hf O O Hf Hf O O Hf Hf O Hf O O O O O O O Hf O Hf Hf O O O Hf O O O O O O Hf O O Hf O O O Hf O O O Hf O O O Hf O Hf O O O O O O O Hf Hf O Hf Hf O O O O O Dy O O O Dy Ba O Ba Ba O Dy O Ba O Dy O O", "tags": "000101010101000101100110101010011100000101101001111000110010110010111110122221212221221211212122211112212211221111111222222112211121212112212111111111111111111111", "positions_angstrom": [[4.192, 7.309, 6.509], [10.113, 2.678, 7.185], [5.676, 0.878, 5.387], [10.059, 5.32, 12.058], [7.445, 2.252, 6.892], [3.636, 2.721, 13.846], [2.158, 2.069, 6.663], [5.575, 9.503, 14.178], [2.629, 6.923, 6.281], [10.475, 5.06, 13.638], [1.363, 6.406, 8.609], [4.8, 5.878, 10.044], [7.486, 5.762, 8.843], [6.693, 7.176, 8.73], [5.198, 10.013, 6.206], [8.351, 0.338, 10.006], [8.448, 8.192, 6.642], [7.946, 5.13, 10.256], [6.903, 8.773, 14.761], [10.499, 6.681, 6.242], [5.989, 3.708, 5.519], [4.448, 0.212, 11.557], [0.733, 7.853, 16.27], [3.377, 1.341, 7.459], [10.4, 1.452, 13.26], [1.363, 6.176, 6.981], [10.215, 1.745, 11.704], [5.959, 2.256, 6.269], [5.216, 8.488, 10.464], [1.162, 3.162, 7.345], [6.44, 9.789, 7.227], [9.214, 2.996, 11.392], [2.36, 2.374, 9.936], [9.602, 0.346, 11.043], [8.837, 1.728, 7.489], [5.156, 6.067, 6.149], [8.263, 9.516, 9.045], [6.666, 4.734, 7.889], [5.213, 7.354, 9.347], [0.173, 7.788, 14.759], [4.788, 8.552, 5.602], [1.28, 1.873, 11.08], [4.641, 4.77, 12.553], [4.737, 2.256, 7.369], [6.959, 0.503, 10.781], [1.644, 3.34, 8.9], [6.424, 5.077, 6.295], [5.896, 0.892, 11.906], [6.096, 3.331, 14.492], [7.588, 4.847, 12.761], [9.895, 6.358, 14.504], [8.926, 6.031, 8.159], [8.643, 1.626, 9.097], [3.774, 10.405, 6.875], [5.051, 3.32, 13.278], [8.623, 4.53, 11.614], [4.245, 7.67, 8.106], [7.83, 5.786, 5.794], [3.472, 3.42, 10.582], [1.404, 4.589, 6.658], [9.591, 8.979, 14.536], [8.271, 9.372, 15.45], [8.938, 6.659, 6.649], [8.978, 0.225, 6.877], [9.584, 3.896, 14.267], [2.813, 1.052, 8.956], [2.664, 5.909, 11.569], [4.199, 9.083, 11.556], [2.663, 8.841, 11.477], [3.858, 4.969, 11.056], [4.747, 8.522, 13.07], [8.029, 9.513, 7.435], [6.343, 10.173, 18.638], [10.012, 2.056, 23.95], [4.764, 9.889, 22.849], [1.266, 8.45, 24.373], [6.513, 2.054, 23.95], [1.128, 3.604, 18.907], [10.012, 7.305, 23.948], [4.809, 9.962, 20.763], [3.014, 8.773, 22.556], [8.262, 9.892, 22.852], [3.014, 7.302, 23.946], [4.768, 4.842, 20.744], [1.26, 6.01, 24.315], [1.263, 4.639, 22.847], [10.17, 6.267, 20.256], [8.258, 6.012, 24.322], [4.71, 5.314, 17.122], [1.238, 10.233, 20.768], [8.264, 3.204, 24.376], [1.647, 1.709, 19.185], [6.514, 3.525, 22.56], [7.23, 2.285, 19.098], [8.264, 8.454, 24.376], [4.763, 8.451, 24.374], [8.262, 4.642, 22.85], [1.48, 1.732, 15.538], [8.199, 9.117, 18.767], [6.302, 0.991, 20.228], [8.259, 10.412, 20.626], [3.013, 3.522, 22.555], [4.761, 3.201, 24.374], [4.874, 8.633, 19.083], [8.258, 0.763, 24.324], [10.001, 0.803, 22.365], [5.857, 5.932, 15.752], [4.619, 7.355, 20.59], [1.266, 3.201, 24.374], [3.009, 0.798, 22.364], [3.1, 6.03, 20.217], [8.218, 5.08, 20.559], [1.541, 4.804, 13.915], [2.52, 3.504, 15.451], [8.286, 3.472, 16.65], [8.377, 8.611, 16.865], [10.101, 5.19, 18.557], [1.264, 9.889, 22.848], [10.012, 8.777, 22.561], [6.508, 0.802, 22.364], [1.26, 0.76, 24.317], [4.763, 4.64, 22.847], [3.01, 6.048, 22.363], [1.274, 4.726, 20.732], [1.087, 3.943, 16.904], [6.514, 7.302, 23.949], [6.507, 6.051, 22.362], [6.348, 6.013, 20.238], [3.05, 5.651, 15.781], [4.108, 3.414, 16.627], [4.764, 0.76, 24.32], [6.407, 4.959, 18.468], [6.514, 8.775, 22.561], [4.582, 1.934, 20.018], [10.001, 6.052, 22.363], [8.234, 3.876, 18.592], [10.129, 0.834, 20.162], [10.013, 3.526, 22.561], [3.013, 2.053, 23.947], [3.096, 0.664, 20.198], [4.763, 6.009, 24.319], [1.432, 7.045, 19.527], [9.812, 2.745, 19.508], [9.803, 10.409, 18.48], [2.839, 4.754, 18.667], [3.123, 6.503, 13.623], [3.409, 9.969, 18.619], [6.275, 10.732, 13.328], [3.918, 7.004, 18.132], [1.526, 6.203, 17.367], [1.493, 10.15, 17.136], [9.19, 7.844, 19.877], [5.928, 1.552, 16.528], [2.282, 0.353, 13.381], [6.685, 7.663, 19.103], [9.789, 2.085, 15.322], [5.688, 2.464, 12.04], [0.701, 7.428, 10.563], [8.292, 0.477, 15.619], [7.54, 4.874, 14.899], [4.509, 10.065, 15.214], [1.431, 7.885, 13.76]]}, "notes_on_the_results": {"known_limit": "Where our DFT code holds a lanthanide's 4f shell in the core, it uses pslibrary's PAW files with an added f projector. That projector was set by agreement with VASP, so a repeat in VASP isn't wholly independent. "}, "run_times": ["melt and quench of 2 cells with the learned potential PET-MAD, 64 runs (162 atoms): 2,044 to 5,319 s each on 4 vCPUs (AMD EPYC, Intel Xeon).", "r²SCAN relaxation in our DFT code, 128 runs (162 atoms): 120 to 1,355 s each on 16 vCPUs (AMD EPYC, Intel Xeon).", "HSE06 single point in our DFT code, 4 runs (162 atoms): 487 to 841 s each on 16 vCPUs (AMD EPYC)."]}